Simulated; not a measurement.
{"formula": "CuCoHfS4", "space_group": "Imma", "property": "band gap", "method": {"name": "HSE06, without phonons or spin–orbit coupling, but for the values that name the coupling", "program": "dft", "known_error": "In our tests on eight compounds of Cr, Fe, Co or Ni without moments, HSE06's gap was always wider than the measured one, by 0.5 to 2.3 eV, about as much as it lay above plain r²SCAN's."}, "notes": ["If this gap lies between the filled and the empty d levels of Co, HSE06 may overstate it, since in pyrite it sets such levels over 1 eV farther apart than GW does (Zhang and Jiang, 2021, Front. Chem. 9, 747972).", "HSE06's band edges were sought on its k-mesh, at points where the ground state's bands lie at or near their edges, and where its own levels pointed to a narrower gap. So a place that symmetry doesn't fix is usually taken from those bands, and is only rough.", "The change that spin–orbit coupling makes to the gap is from HSE06 made self-consistent with it.", "Coordinates of k are in the reciprocal axes of the conventional cell."], "values": {"band_gap_eV": 1.11, "gap_type": "indirect, but nearly direct", "valence_top_at": "Γ", "conduction_bottom_at": "near k = (0.54, 0.45, 0)", "least_direct_gap_eV": 1.13, "least_direct_gap_at": "Γ", "band_gap_with_spin_orbit_eV": 1.1, "least_direct_gap_with_spin_orbit_eV": 1.12}, "structure": {"cell": {"a": 7.086, "b": 7.061, "c": 9.896}, "sites": [["Cu", "4e", 0, 0.25, 0.619], ["Co", "4a", 0, 0, 0], ["Hf", "4c", 0.25, 0.25, 0.25], ["S", "8h", 0, -0.0011, 0.2362], ["S", "8i", 0.2192, 0.25, 0.9957]], "relaxed_in": "r²SCAN", "starting_structure": "a guess, made by putting other elements into a known structure and scaling its cell"}, "ground_state": {"method": "r²SCAN", "program": "dft", "energy_above_hull_meV_per_atom": 54, "band_gap_eV": 0.33, "band_gap_with_spin_orbit_eV": 0.32, "magnetic_order": "none"}, "run_times": {"this_property": ["HSE06 single point with band energies, 2 runs (14 atoms): 21 s (16 k-points, bands at 1 k-point) and 49 s (4×4×4 k-mesh, bands at 3 k-points) on 16 vCPUs (AMD EPYC).", "HSE06+SOC single point with band energies (14 atoms, 16 k-points, bands at 1 k-point): 2.4 min on 16 vCPUs (AMD EPYC).", "Together these used 57 vCPU-minutes."]}}